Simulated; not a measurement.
{"formula": "Al2O3", "space_group": "R-3c", "property": "a dopant's or impurity's charge states, levels and formation energy", "of": {"defect": "H on O's site"}, "series": ["Guests on O's site in Al2O3 (R-3c)", "H on O's site in different crystals"], "results": {"r²SCAN": {"method": {"name": "r²SCAN supercell at one k-point, searched from several starting structures in PBEsol, corrected for its size, and set against HSE06's band edges, with the energies of the states that are stable or nearly so from a larger supercell of 190 atoms", "program": "VASP 6.6.1 for the supercells and the alignment of the band edges, and our DFT code for the host's permittivities, gap in HSE06 and competing phases, with our own scripts for the search, the relaxations and the size correction", "known_error": "As it's run here, 16 levels of single donors were 0.12 eV from measured ones on average, or 39% of their mean depth. It gave no value for 4 more, which may be the harder ones. The tests of the method as it's run here weren't blind: the calculation, and our rules for which values count, were refined after results on those cases had been seen, though nothing was fitted to them. With earlier builds and no larger supercell, a blind test missed our pass mark on 20 donors, whose depths were 0.15 eV from measured ones on average (75% of the mean depth). Formation energies were checked only for 8 interstitial 3d metals in Si, and were 0.43 eV (16%) from measured ones on average, and mostly too low.", "formation_energies": "They are VASP's, all lowered by 0.16 eV, which is our DFT code's difference from it on single points at a charge of +1, each with its own elements. That is because VASP's PAW files here are lighter."}, "values": {"host_band_gap_in_HSE06_eV": 8.11, "stable_charges": [1, 0, -1], "further_charges_may_be_stable": true, "transition_levels": [{"charges": "+1/0", "above_valence_band_eV": 7.04, "below_conduction_band_eV": 1.07}, {"charges": "0/-1", "above_valence_band_eV": 7.16, "below_conduction_band_eV": 0.95}], "formation_energy_with_fermi_level_at_valence_band_top_eV": {"+1": -3.26, "0": 3.78, "-1": 10.93}, "formation_energy_with_fermi_level_in_mid_gap_eV": 0.79, "growth_for_these_energies": {"favours_the_defect": "most", "chemical_potentials_from_elements_at_0_K_eV": {"H": -0.71, "O": -5.51}, "in_equilibrium_with": ["elemental Al", "H₂ gas at 1000 K and 1 bar"]}, "unpaired_electrons": {"+1": 0, "0": 1, "-1": 0}, "capture_of_a_carrier": {"charge_before": 0, "captures": "hole", "zero_phonon_line_eV": 7.04, "relaxation_energy_eV": 1.94, "mean_phonon_energy_meV": 112, "huang_rhys_factor": 17.4, "classical_barrier_to_nonradiative_capture_eV": 3.36, "emission_peak_if_radiative_eV": 5.1, "emission_width_at_300_K_eV": 1.11}}, "bader_charges": {"method": "Bader's partition of r²SCAN's density in our DFT code, on VASP's structures and spins, in units of e. They are usually much smaller than formal charges.", "doubt": "For this defect, or for many in silicon, our DFT code warned of the partition, or left some electrons in basins without a nucleus. So all these charges may be far off.", "by_the_cell's_charge": {"+1": {"guest": -0.83, "atom_that_it_replaces": -1.73, "nearest_neighbours": [{"element": "Al", "count": 4, "mean_charge": 2.58, "in_the_perfect_crystal": 2.6}]}, "0": {"guest": -0.88, "atom_that_it_replaces": -1.73, "nearest_neighbours": [{"element": "Al", "count": 2, "mean_charge": 2.56, "in_the_perfect_crystal": 2.6}]}, "−1": {"guest": -0.86, "atom_that_it_replaces": -1.73, "nearest_neighbours": [{"element": "Al", "count": 2, "mean_charge": 2.48, "in_the_perfect_crystal": 2.6}]}, "−2": {"guest": -1.02, "atom_that_it_replaces": -1.73, "nearest_neighbours": [{"element": "Al", "count": 2, "mean_charge": 1.64, "in_the_perfect_crystal": 2.6}]}}}, "second_code": {"method": "Our DFT code repeated the stable states in r²SCAN as single points on VASP's structures and spins, with its own PAW files and its own energies of the elements. It then searched each for a lower electronic state, with the spin free and the atoms held. The structures, the band edges, any change in a larger supercell and any hydrogen-like estimate are taken from the first calculation, so those aren't checked.", "levels_above_valence_band": {"(+1/0)": {"VASP_eV": 7.04, "dft_eV": 7.06, "difference_as_percent_of_the_gap": 0.3}, "(0/−1)": {"VASP_eV": 7.16, "dft_eV": 7.14, "difference_as_percent_of_the_gap": -0.2}}, "formation_energy_from_the_elements_in_mid_gap": {"VASP_eV": 5.75, "dft_eV": 5.59, "difference_as_percent": -2.7}, "search_by_charge": {"+1": "It found no state more than 0.05 eV lower.", "0": "It found no state more than 0.05 eV lower.", "−1": "It found no state more than 0.05 eV lower.", "−2": "It found no state more than 0.05 eV lower."}}, "g0w0": {"method": "Our DFT code ran G₀W₀ from r²SCAN, without spin–orbit coupling, on the host's own cell, with a k-mesh of 3×3×3, and on the defect's closed shells, with the supercell's 80 sites and one k-point. A closed shell's quasiparticle gives the level with the atoms held, and our own code corrects that for the cell's size, taking its charge as a point. VASP's energy of the relaxation that follows is added where an electron leaves, and subtracted where one arrives. A level that takes several electrons at once is the mean of its steps. These levels weren't converged in the cell's size or checked against measurements, and a d or f level can depend strongly on the functional from which G₀W₀ starts.", "host's_gap_eV": 9.68, "levels": {"(+1/0)": {"r²SCAN's_level_as_percent_of_HSE06's_gap": 87, "G₀W₀'s_level_above_its_valence_band_eV": 8.01, "as_percent_of_its_gap": 83, "steps": [{"from_charge": 1, "to_charge": 0, "G₀W₀'s_level_with_the_atoms_held_eV": 9.47, "r²SCAN's_relaxation_energy_eV": 1.42, "change_in_a_larger_supercell_eV": -0.04}]}, "(0/−1)": {"r²SCAN's_level_as_percent_of_HSE06's_gap": 88, "G₀W₀'s_level_above_its_valence_band_eV": 7.72, "as_percent_of_its_gap": 80, "steps": [{"from_charge": -1, "to_charge": 0, "G₀W₀'s_level_with_the_atoms_held_eV": 4.77, "r²SCAN's_relaxation_energy_eV": 2.92, "change_in_a_larger_supercell_eV": 0.04}]}}}}, "HSE06": {"method": {"name": "HSE06 supercell at one k-point, with the atoms relaxed from where r²SCAN left them after a search in PBEsol, and corrected for its size, with r²SCAN's changes of energy in a larger supercell of 190 atoms", "program": "Our DFT code, after the semilocal runs in VASP 6.6.1, with our own scripts for the search, the relaxations and the size correction", "known_error": "As it's run here, 19 levels of single donors were 0.10 eV from measured ones on average, or 32% of their mean depth. It gave no value for 1 more, which may be the harder ones. The tests of the method as it's run here weren't blind: the calculation, and our rules for which values count, were refined after results on those cases had been seen, though nothing was fitted to them. With an earlier build of VASP, no larger supercell and the atoms held, a blind test missed our pass mark on 20 donors, whose depths were 0.13 eV from measured ones on average (59% of the mean depth)."}, "values": {"host_band_gap_eV": 8.12, "stable_charges": [1, -1], "further_charges_may_be_stable": true, "transition_levels": [{"charges": "+1/-1", "above_valence_band_eV": 6.99, "below_conduction_band_eV": 1.13}]}}, "DD-RSH-CAM": {"method": {"name": "DD-RSH-CAM supercell at one k-point, with the atoms relaxed from where r²SCAN left them after a search in PBEsol, and corrected for its size, with r²SCAN's changes of energy in a larger supercell of 190 atoms", "program": "Our DFT code, after the semilocal runs in VASP 6.6.1, with our own scripts for the search, the relaxations and the size correction", "known_error": "As it's run here, 20 levels of single donors were 0.15 eV from measured ones on average, or 50% of their mean depth, and mostly too deep. The tests of the method as it's run here weren't blind: the calculation, and our rules for which values count, were refined after results on those cases had been seen, though nothing was fitted to them. With an earlier build of VASP, no larger supercell and the atoms held, a blind test missed our pass mark on 17 donors, whose depths were 0.19 eV from measured ones on average (79% of the mean depth)."}, "values": {"host_band_gap_eV": 9.99, "stable_charges": [1, 0, -1], "further_charges_may_be_stable": true, "transition_levels": [{"charges": "+1/0", "above_valence_band_eV": 8.36, "below_conduction_band_eV": 1.63}, {"charges": "0/-1", "above_valence_band_eV": 8.43, "below_conduction_band_eV": 1.56}], "capture_of_a_carrier": {"charge_before": 0, "captures": "hole", "zero_phonon_line_eV": 8.36, "relaxation_energy_eV": 2.06, "mean_phonon_energy_meV": 114, "huang_rhys_factor": 18.0, "classical_barrier_to_nonradiative_capture_eV": 4.83, "emission_peak_if_radiative_eV": 6.3, "emission_width_at_300_K_eV": 1.16}}}}, "agreement": "The functionals r²SCAN, HSE06 and DD-RSH-CAM agree that this defect can turn positive (a donor level) or negative (an acceptor level), but not on its charges: in r²SCAN and DD-RSH-CAM it is stable at a charge of +1, 0 and −1; in HSE06 at +1 and −1. A level counts here however deep it is, and needn't dope the crystal. Further charges may be stable in each. Of the levels that can be compared, (0/−1) differs most: r²SCAN and DD-RSH-CAM put it 88% and 84% of the way up their gaps, and differ by 4% of the gap. These results aren't independent: the hybrids start from r²SCAN's structures and spins, or from each other's, and try no other charge, and r²SCAN takes HSE06's band edges.", "formation_energy_from_the_elements_in_mid_gap": {"about": "The guest comes from its element at 0 K, and any atom that it replaces returns to its own, so no compound limits their chemical potentials. The Fermi level is in the middle of HSE06's gap, and each method has its own lowest charge there. The elements have r²SCAN's structures and magnetic orders in each method, but for weak moments and moves worth under 0.05 eV, and any change that r²SCAN found in a larger supercell is added in each. Unless it's noted otherwise, the r²SCAN and rev-vdW-DF2 values are VASP's, shifted by our DFT code's difference from it on single points in r²SCAN. The HSE06 value comes from the same code and supercells as its levels, with no dispersion forces. The rev-vdW-DF2 value comes from single points in VASP on r²SCAN's structures and spins, at each charge within 0.5 eV of the lowest in r²SCAN. HSE06's and rev-vdW-DF2's formation energies haven't been checked against measurements.", "r²SCAN": {"program": "VASP, shifted towards our DFT code", "charge": 1, "energy_eV": 5.59}, "HSE06": {"program": "our DFT code", "charge": 1, "energy_eV": 5.44, "by_charge_with_fermi_level_at_valence_band_top_eV": {"+1": 1.38, "−1": 15.35}}, "rev-vdW-DF2": {"program": "VASP, shifted towards our DFT code", "charge": 1, "energy_eV": 5.48}, "agreement": {"on_the_sign": "they agree", "spread_eV": 0.15, "spread_as_percent_of_the_mean_size": 3}}, "explaining_quantities": {"about": "These are for the first supercell, and the charges that came out stable, except those whose energy is only an estimate. Each functional relaxes from the last one's structure, and stops once it's predicted to gain under 8 meV more (16 in r²SCAN, after its first step), so distances may be a few hundredths of an Å off its own minimum, or still the last one's. One k-point can split bonds that should be equal, by as much as 6% for a soft centre in a narrow gap, and so a splitting of that size doesn't show a real distortion. A guest's move off its site may be false too. Orbitals are Kohn–Sham ones at the supercell's one k-point, which misses the band edges, and count from that functional's own valence-band top with no correction for the cell's charge, so they aren't transition levels. The nearest atoms needn't all be bonded.", "host_band_edges_on_r²SCAN's_structure_with_the_mean_potentials_aligned": {"r²SCAN": {"valence_band_top_eV": 0.0, "conduction_band_bottom_eV": 7.15}, "HSE06": {"valence_band_top_eV": -0.88, "conduction_band_bottom_eV": 7.23}}, "host_static_permittivity_in_r²SCAN_principal_values": [9.4, 9.4, 11.4], "r²SCAN": {"moments_and_shares": "within VASP's atomic spheres", "nearest_atoms_of_the_replaced_atom_Å": {"Al": [1.86, 1.86, 1.97, 1.97]}, "by_charge": {"+1": {"no_atom_moved_in_this_functional": true, "nearest_atoms_Å": {"Al": [1.9, 1.91, 2.15, 2.16]}, "guest_off_its_site_Å": 0.11, "largest_move_of_a_host_atom_Å": 0.11, "the_cell's_moment_μB": 0, "highest_filled_orbital": {"eV": -0.17, "percent_on_the_guest": 0}, "lowest_empty_orbital": {"eV": 7.22, "percent_on_the_guest": 4}}, "0": {"nearest_atoms_Å": {"Al": [1.64, 1.84, 2.22, 2.26]}, "guest_off_its_site_Å": 0.39, "largest_move_of_a_host_atom_Å": 0.15, "the_cell's_moment_μB": 1, "moment_on_the_guest_μB": 0.03, "highest_filled_orbital": {"eV": 5.44, "percent_on_the_guest": 8}, "lowest_empty_orbital": {"eV": 7.44, "percent_on_the_guest": 5}}, "-1": {"nearest_atoms_Å": {"Al": [1.61, 1.79], "O": [2.08, 2.09]}, "guest_off_its_site_Å": 1.74, "largest_move_of_a_host_atom_Å": 0.26, "the_cell's_moment_μB": 0, "highest_filled_orbital": {"eV": 3.95, "percent_on_the_guest": 28}, "lowest_empty_orbital": {"eV": 7.64, "percent_on_the_guest": 0}}, "-2": {"is_settled": false, "nearest_atoms_Å": {"Al": [1.61, 1.69], "O": [2.12, 2.19]}, "guest_off_its_site_Å": 1.23, "largest_move_of_a_host_atom_Å": 0.82, "the_cell's_moment_μB": 1, "moment_on_the_guest_μB": 0.0, "highest_filled_orbital": {"eV": 5.54, "percent_on_the_guest": 2}, "lowest_empty_orbital": {"eV": 7.15, "percent_on_the_guest": 1}}}}, "HSE06": {"moments_and_shares": "Hirshfeld's and Voronoi's, in our DFT code", "nearest_atoms_of_the_replaced_atom_Å": {"Al": [1.86, 1.86, 1.97, 1.97]}, "by_charge": {"+1": {"nearest_atoms_Å": {"Al": [1.91, 1.92, 2.17, 2.17]}, "guest_off_its_site_Å": 0.11, "largest_move_of_a_host_atom_Å": 0.12, "the_cell's_moment_μB": 0, "highest_filled_orbital": {"eV": -0.17, "percent_on_the_guest": 3}, "lowest_empty_orbital": {"eV": 8.38, "percent_on_the_guest": 25}}, "-1": {"nearest_atoms_Å": {"Al": [1.63, 1.76], "O": [2.07, 2.07]}, "guest_off_its_site_Å": 1.78, "largest_move_of_a_host_atom_Å": 0.27, "the_cell's_moment_μB": 0, "highest_filled_orbital": {"eV": 4.18, "percent_on_the_guest": 26}, "lowest_empty_orbital": {"eV": 8.59, "percent_on_the_guest": 4}}, "-2": {"is_settled": false, "nearest_atoms_Å": {"Al": [1.62, 1.72], "O": [2.1, 2.17]}, "guest_off_its_site_Å": 1.26, "largest_move_of_a_host_atom_Å": 0.83, "the_cell's_moment_μB": 1, "moment_on_the_guest_μB": 0.04, "highest_filled_orbital": {"eV": 6.03, "percent_on_the_guest": 9}, "lowest_empty_orbital": {"eV": 8.03, "percent_on_the_guest": 8}}, "-3": {"is_settled": false, "nearest_atoms_Å": {"Al": [1.68, 1.7], "O": [2.14, 2.24]}, "guest_off_its_site_Å": 1.25, "largest_move_of_a_host_atom_Å": 0.96, "the_cell's_moment_μB": 0, "highest_filled_orbital": {"eV": 6.16, "percent_on_the_guest": 8}, "lowest_empty_orbital": {"eV": 8.73, "percent_on_the_guest": 7}}}}, "DD-RSH-CAM": {"moments_and_shares": "Hirshfeld's and Voronoi's, in our DFT code", "nearest_atoms_of_the_replaced_atom_Å": {"Al": [1.86, 1.86, 1.97, 1.97]}, "by_charge": {"+1": {"nearest_atoms_Å": {"Al": [1.92, 1.93, 2.18, 2.18]}, "guest_off_its_site_Å": 0.13, "largest_move_of_a_host_atom_Å": 0.13, "the_cell's_moment_μB": 0, "highest_filled_orbital": {"eV": -0.06, "percent_on_the_guest": 32}, "lowest_empty_orbital": {"eV": 10.39, "percent_on_the_guest": 24}}, "0": {"nearest_atoms_Å": {"Al": [1.64, 1.84, 2.29, 2.29]}, "guest_off_its_site_Å": 0.42, "largest_move_of_a_host_atom_Å": 0.15, "the_cell's_moment_μB": 1, "moment_on_the_guest_μB": 0.09, "highest_filled_orbital": {"eV": 6.41, "percent_on_the_guest": 24}, "lowest_empty_orbital": {"eV": 10.35, "percent_on_the_guest": 19}}, "-1": {"nearest_atoms_Å": {"Al": [1.61, 1.76], "O": [2.08, 2.09]}, "guest_off_its_site_Å": 1.79, "largest_move_of_a_host_atom_Å": 0.27, "the_cell's_moment_μB": 0, "highest_filled_orbital": {"eV": 4.82, "percent_on_the_guest": 23}, "lowest_empty_orbital": {"eV": 10.61, "percent_on_the_guest": 4}}, "-2": {"is_settled": false, "nearest_atoms_Å": {"Al": [1.6, 1.69], "O": [2.15, 2.17]}, "guest_off_its_site_Å": 1.21, "largest_move_of_a_host_atom_Å": 0.86, "the_cell's_moment_μB": 1, "moment_on_the_guest_μB": 0.04, "highest_filled_orbital": {"eV": 6.64, "percent_on_the_guest": 10}, "lowest_empty_orbital": {"eV": 10.04, "percent_on_the_guest": 9}}, "-3": {"is_settled": false, "nearest_atoms_Å": {"Al": [1.65, 1.68], "O": [2.17, 2.25]}, "guest_off_its_site_Å": 1.23, "largest_move_of_a_host_atom_Å": 0.97, "the_cell's_moment_μB": 0, "highest_filled_orbital": {"eV": 6.78, "percent_on_the_guest": 9}, "lowest_empty_orbital": {"eV": 10.69, "percent_on_the_guest": 7}}}}}, "structure": {"host": {"relaxed_in": "r²SCAN", "relaxed_by": "our DFT code", "cell": {"a": 4.759, "c": 12.996}, "sites": [["Al", "12c", 0, 0, 0.1481], ["O", "18e", 0.3064, 0, 0.25]], "starting_structure": "a measured one from the Crystallography Open Database"}, "defect_in_r²SCAN": {"supercell_vectors_Å": [[-4.759, -8.244, 0.0], [-9.519, 0.0, 0.0], [-4.759, -2.748, -8.664]], "the_16_nearest_atoms_from_the_guest_by_charge_Å": {"+1": [["Al", 0.86, -1.44, 0.9], ["Al", 0.86, 1.43, -0.91], ["Al", -1.64, -0.01, 1.38], ["Al", -1.65, 0.0, -1.4], ["O", -2.24, 1.22, -0.02], ["O", -2.25, -1.23, 0.0], ["O", -0.64, -1.36, 2.13], ["O", -0.64, 1.35, -2.15], ["O", 1.54, -0.12, 2.14], ["O", 1.53, 0.11, -2.16], ["O", -0.82, 1.45, 2.12], ["O", -0.82, -1.46, -2.14], ["O", 2.46, 1.26, -0.01], ["O", 2.46, -1.27, -0.01], ["O", 0.1, 2.84, -0.02], ["O", 0.1, -2.85, 0.0]], "0": [["Al", 0.9, -1.22, 0.64], ["Al", -1.49, 0.19, 1.07], ["Al", 0.84, 1.66, -1.2], ["Al", -1.47, 0.34, -1.68], ["O", -0.59, -1.16, 1.95], ["O", -2.18, -0.99, -0.29], ["O", 1.62, 0.12, 1.91], ["O", -0.75, 1.7, 1.84], ["O", 0.15, -2.64, -0.28], ["O", -2.2, 1.49, -0.3], ["O", 2.52, -1.02, -0.28], ["O", -0.75, -1.21, -2.44], ["O", 2.5, 1.5, -0.3], ["O", 1.61, 0.37, -2.49], ["Al", -1.48, -2.48, -1.13], ["O", -0.61, 1.68, -2.6]], "-1": [["Al", 0.08, 0.13, -1.6], ["Al", 0.11, 0.17, 1.78], ["O", 0.95, -1.39, 1.22], ["O", -1.67, 0.31, 1.22], ["O", 1.9, 0.09, -1.05], ["O", -0.67, 1.78, -1.05], ["O", 1.08, 1.64, 1.17], ["Al", 0.07, -2.48, -0.24], ["Al", -2.29, -1.18, 0.31], ["Al", -2.28, 1.59, -0.15], ["Al", 2.53, -1.19, 0.3], ["Al", 0.12, 2.96, 0.29], ["Al", 2.52, 1.58, -0.17], ["O", -1.34, -2.53, 1.15], ["O", -2.97, 0.08, -1.0], ["O", 1.78, -2.43, -1.02]], "-2, not settled": [["Al", 0.22, -0.66, 1.45], ["Al", -0.11, 1.64, 0.4], ["O", 1.0, 0.85, -1.67], ["O", 1.99, -0.6, 0.72], ["O", -1.51, -0.76, -1.57], ["O", -0.58, -2.18, 0.66], ["Al", 0.17, -0.6, -2.34], ["Al", -2.19, 0.82, -0.72], ["Al", 2.51, 0.75, -0.68], ["O", 1.78, 1.93, 0.68], ["O", 1.1, -2.0, -1.52], ["Al", -2.11, 0.78, 1.9], ["Al", -2.22, -2.0, -0.22], ["O", -2.91, -0.52, 0.62], ["O", -1.37, 2.14, -1.69], ["O", 1.0, 0.61, 2.92]]}}}, "notes": {"on all the methods": ["Charges from +1 to −3 were calculated, in a supercell of 80 atoms whose images lie 9.5 Å apart. There, at one mean-value k-point, away from Γ, VASP relaxed 73 defect structures with PBEsol, and then, with r²SCAN, the best at each charge that the defect held. A relaxation stops, often at its first step in the second functional, once it is predicted to gain under 4 meV more in the first or 8 meV in the second (16 after its first step), and that gain is counted. One that runs out of steps may have up to 50 meV left. The size correction (after Kumagai and Oba) uses a static permittivity of 9.4 to 11.4 by axis. Of the structures in PBEsol, 44 began from random distortions, at charges of +1, 0, −1, −2 and −3. Where PBEsol left other forms near the best there, the lowest few were relaxed in r²SCAN too. Last, seven in PBEsol began from the best structure of a nearby charge. That stage found no clearly lower state that is counted. Since the first supercell's size can decide between close structures, one more of them, at a charge of −1, was relaxed in r²SCAN in a larger one too. No clearly lower state came of that.", "Only the nearest neighbours are listed, so longer bonds may be left out.", "Every value leaves out spin–orbit coupling, which in r²SCAN hardly changes the host's gap.", "The host was relaxed with its symmetry kept. On a coarser k-mesh that both codes took, VASP's gap with the supercell's PAW files differs from our DFT code's in HSE06 by −0.025 eV (−0.3%), and in DD-RSH-CAM by −0.117 eV (−1.2%). The conduction-band bottom is set by our DFT code's gap, so depths below it from VASP's cells would change by as much against VASP's own.", "DD-RSH-CAM's share of exact exchange comes from the electronic permittivity in r²SCAN, and wasn't made self-consistent. Fitted to the screening in the random-phase approximation on r²SCAN's bands, its inverse range is 1.56 Å⁻¹.", "The search can still miss a lower structure. In 91 settled defects of a random sample, twelve further random starting structures at each charge that they held lowered the least energy at some Fermi level by over 0.1 eV in 11, in r²SCAN's first supercell. The median of those falls was 0.4 eV (17% of the gap), and the largest 1.9 eV. Counting unstable charges too, 27 of 424 states fell by over 0.1 eV. This record's values include no such further random structures.", "To scale any error here, 0.1 eV is 1.2% of this crystal's gap in HSE06. The tests and other runs of ours that the methods' notes cite mostly used earlier builds of the programs."], "on r²SCAN": ["Aligned by the mean electrostatic potential, HSE06's valence-band top lies 0.88 eV below r²SCAN's, and its conduction-band bottom 0.07 eV above r²SCAN's, whose gap is 7.15 eV with the supercell's settings. Unless it is said below, a deep level stays put while those edges move, so its depth changes by that edge's shift.", "With r²SCAN, VASP also relaxed the states that are stable or nearly so in a larger supercell, of 190 atoms whose images lie 12.7 Å apart, and corrected them likewise. That changed their energies by −0.02 eV at +1, −0.05 eV at 0, −0.02 eV at −1, −0.04 eV at −2 and −0.09 eV at −3. The results include those changes, while the structures and the relaxation that follows a capture are the first cell's. Any other charge takes the change of the nearest one that was repeated. Counting from the valence-band top, the first cell alone gave (+1/0) at 7.08 eV; (0/−1) at 7.12 eV; (−1/−2) at 7.90 eV. Not all of that is settled.", "At a charge of +1, it has 4 Al at 1.90 to 2.16 Å, where O had 4 Al at 1.86 to 1.97 Å. At a charge of 0, with one unpaired electron and 54% of the atoms' spin on two Al and one O, it has 2 Al at 1.64 to 1.84 Å, where O had 4 Al at 1.86 to 1.97 Å (of which 2 Al are now 2.22 to 2.26 Å away), and lies 0.4 Å off the site. At a charge of −1, it has 2 Al at 1.61 to 1.79 Å, where O had 4 Al at 1.86 to 1.97 Å (of which 3 Al are now 2.49 to 3.44 Å away), and lies 1.7 Å off the site. At a charge of −2, with one unpaired electron and 73% of the atoms' spin on three Al and two O, it has 2 Al at 1.61 to 1.69 Å, where O had 4 Al at 1.86 to 1.97 Å (of which 2 Al are now 2.45 to 2.95 Å away), and lies 1.2 Å off the site, and one Al atom has moved 0.8 Å towards the defect's site.", "At a charge of 0 the defect can capture a hole from the valence-band top, which frees 7.04 eV. The atoms then move, by 1.7 amu^½ Å in mass-weighted distance, and give 1.94 eV to phonons, so the emission peaks at 5.10 eV. Of that relaxation, 0.48 eV is the correction for the cell's size, mostly for the ions' polarisation beyond it. The motion and its forces are only those within the cell. By the forces that set off that motion, the phonons' mean energy is 112 meV, and so the Huang–Rhys factor is 17. That makes the band 1.09 eV wide at half its height in the cold, and 1.11 eV at 300 K. The two states' parabolas cross 3.4 eV up, which is the classical barrier to capture without light. Any error in HSE06's gap passes into these energies. Stiff modes rule the phonons' mean energy, so the Huang–Rhys factor is a lower bound. The hole is taken from its band's edge, though by this method it first traps itself in this crystal, by 0.80 eV, which would lower the zero-phonon line by as much. In our tests of an earlier version of this method in GaN, emission peaks were 0.15 to 0.9 eV too low, or 4 to 26% of its gap.", "A charge more negative than −1 would be unusual for this defect, and isn't counted. Its last electrons may be trapped on the host's atoms beside it. Whether a charge more negative than −1 is stable isn't known, since that turns on an energy that this method can't give.", "These numbers aren't settled, and are only for information. With the Fermi level at the valence-band top, the formation energy came out at 18.80 eV at a charge of −2 and 26.98 eV at −3. Counted from the valence-band top, the runs put the level (−1/−2) at 7.87 eV.", "H₂ and O₂ are taken as no richer than at 1000 K and 1 bar, and all else is at 0 K. With the Fermi level less than 3.26 eV above the valence-band top its energy is below zero, so it would form until it had pushed the Fermi level back.", "The charge 0 is stable by only 0.06 eV, which is within this method's error, so it may not be stable at all. HSE06 often makes so wide a gap too narrow, by a few tenths of an eV or, in the widest, by over 2 eV, so levels may lie further from one edge or both than is given, and one just inside the true gap may be missed. The edges' error also passes into the formation energies of charged states, and of those with a shallow or localised carrier.", "The chemical potentials rest on energies at 0 K in r²SCAN, by our DFT code, of the elements, the host and any competing phases, each relaxed within its symmetry and searched for lower magnetic states in small cells. Those phases were picked from lists of known and predicted crystals by earlier calculations and learned potentials' estimates, so one may have been missed. Unmeasured cells that seem to be only the host with a little of the guest weren't counted.", "Between the charges +1 and 0 this H's Bader charge changes by only 0.05 e, so the carriers that make that difference probably lie mostly on the host's atoms."], "on HSE06": ["Our DFT code then relaxed the perfect cell and five of the defect's structures in HSE06, on the same lattice. The perfect cell's atoms hardly moved. The valence-band top and the gap of 8.12 eV are HSE06's by our DFT code for the crystal's own cell, whose atoms were relaxed likewise, but on a k-mesh and with its symmetry kept. That widened the gap by 0.01 eV.", "The study in r²SCAN has these doubts. A charge more negative than −1 would be unusual for this defect, and isn't counted. Its last electrons may be trapped on the host's atoms beside it. Whether a charge more negative than −1 is stable isn't known, since that turns on an energy that this method can't give. The hybrid started only from its structures, so a level beside a charge of −2 isn't settled here either.", "At each structure's end our DFT code searched for a lower electronic state, with the net spin free. The atoms were held in that search, so it can miss a state that is lower only once they have moved. For the states that count it found none more than 0.03 eV lower.", "With r²SCAN, VASP also relaxed the states that are stable or nearly so in a larger supercell, of 190 atoms whose images lie 12.7 Å apart, and corrected them likewise. That changed their energies by −0.02 eV at +1, −0.05 eV at 0, −0.02 eV at −1, −0.04 eV at −2 and −0.09 eV at −3. HSE06 wasn't run in that cell, and its energies at those charges are given the same changes. Any other charge takes the change of the nearest one that was repeated.", "As the Fermi level rises through the gap, the defect's charge seems to go from +1 to −1, then −2, then −3. (+1/−1) lies 6.99 eV above the valence-band top and 1.13 eV below the conduction-band bottom. It takes more than one electron at once, but there the charge 0 lies 0.03 eV higher, so near that a negative U isn't shown. (−1/−2) isn't settled, and came out 7.76 eV above the valence-band top and 0.36 eV below the conduction-band bottom. (−2/−3) isn't settled, and came out 7.92 eV above the valence-band top and 0.20 eV below the conduction-band bottom.", "Counting from the valence-band top, the study from r²SCAN's energies, in HSE06's gap of 8.11 eV on r²SCAN's structure, has (+1/0) at 7.04 eV; (0/−1) at 7.16 eV; (−1/−2) at 7.87 eV. Not all of that study's levels are settled.", "At a charge of +1, it has 4 Al at 1.91 to 2.17 Å, where O had 4 Al at 1.86 to 1.97 Å. At a charge of −1, it has 2 Al at 1.63 to 1.76 Å, where O had 4 Al at 1.86 to 1.97 Å (of which 3 Al are now 2.51 to 3.47 Å away), and lies 1.8 Å off the site. At a charge of −2, with one unpaired electron and 54% of the atoms' spin on three Al, it has 2 Al at 1.62 to 1.72 Å, where O had 4 Al at 1.86 to 1.97 Å (of which 2 Al are now 2.48 to 2.98 Å away), and lies 1.3 Å off the site, and one Al atom has moved 0.8 Å towards the defect's site. At a charge of −3, it has 2 Al at 1.69 Å, where O had 4 Al at 1.86 to 1.97 Å (of which 2 Al are now 2.33 to 2.94 Å away), and lies 1.3 Å off the site, and one Al atom has moved 1.0 Å towards the defect's site.", "The defect's own relaxation in HSE06 gained 0.00 eV at +1, 0.00 eV at 0, 0.01 eV at −1, 0.02 eV at −2 and 0.02 eV at −3.", "The following capture's numbers are only for information, and aren't settled, since one of its two states isn't counted as stable. At a charge of −1 the defect can capture a hole from the valence-band top, which frees 6.96 eV. The atoms then rearrange, by 3.8 amu^½ Å in mass-weighted distance, and give 3.04 eV to phonons, so the emission peaks at 3.92 eV. Of that relaxation, 0.48 eV is the correction for the cell's size, mostly for the ions' polarisation beyond it. The motion and its forces are only those within the cell. An atom moves by 1.5 Å or more, even to the nearest copy of the final structure. By the forces that set off that motion, the phonons' mean energy is 65 meV, and so the Huang–Rhys factor is 47. That makes the band 1.05 eV wide at half its height in the cold, and 1.14 eV at 300 K. The two states' parabolas cross 1.3 eV up, which is the classical barrier to capture without light. Any error in HSE06's gap passes into these energies. This capture is at the level (0/−1), 6.96 eV above the valence-band top and 1.16 eV below the conduction-band bottom. That isn't among the levels above, since the state at a charge of 0 misses being stable by 0.03 eV where it comes nearest. In that state, with one unpaired electron and 42% of the atoms' spin on two Al, it has 2 Al at 1.65 to 1.84 Å, where O had 4 Al at 1.86 to 1.97 Å (of which 2 Al are now 2.22 to 2.26 Å away), and lies 0.4 Å off the site.", "That near the conduction-band bottom, and at so high a charge, (−2/−3) may not lie in the gap at all, given the error of the correction for the cell's size.", "HSE06 often makes so wide a gap too narrow, by a few tenths of an eV or, in the widest, by over 2 eV, so levels may lie further from one edge or both than is given, and one just inside the true gap may be missed."], "on DD-RSH-CAM": ["Our DFT code then relaxed the perfect cell and five of the defect's structures in DD-RSH-CAM, on the same lattice. The perfect cell's atoms hardly moved. The valence-band top and the gap of 9.99 eV are DD-RSH-CAM's by our DFT code for the crystal's own cell, whose atoms were relaxed likewise, but on a k-mesh and with its symmetry kept. That widened the gap by 0.01 eV. DD-RSH-CAM's share of exact exchange falls from 100% at short range to 32% at long range, which is the inverse of the crystal's electronic permittivity, and is half way between at 0.3 Å.", "The study in r²SCAN has these doubts. A charge more negative than −1 would be unusual for this defect, and isn't counted. Its last electrons may be trapped on the host's atoms beside it. Whether a charge more negative than −1 is stable isn't known, since that turns on an energy that this method can't give. The hybrid started only from its structures, so a level beside a charge of −2 isn't settled here either.", "At each structure's end our DFT code searched for a lower electronic state, with the net spin free. The atoms were held in that search, so it can miss a state that is lower only once they have moved. For the states that count it found none more than 0.03 eV lower.", "With r²SCAN, VASP also relaxed the states that are stable or nearly so in a larger supercell, of 190 atoms whose images lie 12.7 Å apart, and corrected them likewise. That changed their energies by −0.02 eV at +1, −0.05 eV at 0, −0.02 eV at −1, −0.04 eV at −2 and −0.09 eV at −3. DD-RSH-CAM wasn't run in that cell, and its energies at those charges are given the same changes. Any other charge takes the change of the nearest one that was repeated.", "As the Fermi level rises through the gap, the defect's charge seems to go from +1 to 0, then −1, then −2, then −3. (+1/0) lies 8.36 eV above the valence-band top and 1.63 eV below the conduction-band bottom. (0/−1) lies 8.43 eV above the valence-band top and 1.56 eV below the conduction-band bottom. (−1/−2) isn't settled, and came out 9.09 eV above the valence-band top and 0.90 eV below the conduction-band bottom. (−2/−3) isn't settled, and came out 9.25 eV above the valence-band top and 0.74 eV below the conduction-band bottom.", "Counting from the valence-band top, the study from r²SCAN's energies, in HSE06's gap of 8.1 eV, has (+1/0) at 7.04 eV; (0/−1) at 7.16 eV; (−1/−2) at 7.87 eV. That puts (+1/0) 1.07 eV, (0/−1) 0.95 eV and (−1/−2) 0.24 eV below HSE06's conduction-band bottom. Not all of that study's levels are settled.", "At a charge of +1, it has 4 Al at 1.92 to 2.18 Å, where O had 4 Al at 1.86 to 1.97 Å. At a charge of 0, with one unpaired electron and 44% of the atoms' spin on two Al, it has 2 Al at 1.64 to 1.84 Å, where O had 4 Al at 1.86 to 1.97 Å (of which 2 Al are now 2.29 Å away), and lies 0.4 Å off the site. At a charge of −1, it has 2 Al at 1.61 to 1.76 Å, where O had 4 Al at 1.86 to 1.97 Å (of which 3 Al are now 2.56 to 3.49 Å away), and lies 1.8 Å off the site. At a charge of −2, with one unpaired electron and 43% of the atoms' spin on two Al, it has 2 Al at 1.60 to 1.69 Å, where O had 4 Al at 1.86 to 1.97 Å (of which 2 Al are now 2.50 to 2.95 Å away), and lies 1.2 Å off the site, and one Al atom has moved 0.9 Å towards the defect's site. At a charge of −3, it has 2 Al at 1.65 to 1.68 Å, where O had 4 Al at 1.86 to 1.97 Å (of which 2 Al are now 2.35 to 2.93 Å away), and lies 1.2 Å off the site, and one Al atom has moved 1.0 Å towards the defect's site.", "The defect's own relaxation in DD-RSH-CAM gained 0.02 eV at +1, 0.02 eV at 0, 0.03 eV at −1, 0.07 eV at −2 and 0.07 eV at −3.", "At a charge of 0 the defect can capture a hole from the valence-band top, which frees 8.36 eV. The atoms then move, by 1.7 amu^½ Å in mass-weighted distance, and give 2.06 eV to phonons, so the emission peaks at 6.30 eV. Of that relaxation, 0.50 eV is the correction for the cell's size, mostly for the ions' polarisation beyond it. The motion and its forces are only those within the cell. By the forces that set off that motion, the phonons' mean energy is 114 meV, and so the Huang–Rhys factor is 18. That makes the band 1.14 eV wide at half its height in the cold, and 1.16 eV at 300 K. The two states' parabolas cross 4.8 eV up, which is the classical barrier to capture without light. Any error in DD-RSH-CAM's gap passes into these energies. Stiff modes rule the phonons' mean energy, so the Huang–Rhys factor is a lower bound. This hybrid's light, as it's calculated here, wasn't checked against measurement.", "The charge 0 is stable by only 0.04 eV, which is within this method's error, so it may not be stable at all. In our tests on oxides of Zn, Cd or main-group metals, DD-RSH-CAM's gap was usually wider than the measured one, in nine of them by 0.7 eV on average. So this gap may be too wide, and levels may lie nearer one edge or both than is given."]}, "run_times": ["HSE06 single point, with a search for lower states, in our DFT code (80 atoms): 145 s on 8 vCPUs (AMD EPYC).", "HSE06 relaxation, with a search for lower states, in our DFT code (80 atoms): 16 s on one H200.", "HSE06 band edges of the host in our DFT code (10 atoms): 10 s on 16 vCPUs (AMD EPYC).", "HSE06 relaxation of the host's own cell in our DFT code (10 atoms): 27 s on 8 vCPUs (Intel Xeon).", "HSE06 band edges of the host in our DFT code (10 atoms): 23 s on 8 vCPUs (AMD EPYC).", "HSE06 relaxation, with a search for lower states, in our DFT code, 5 runs (80 atoms): 281 to 732 s each on 8 vCPUs (AMD EPYC).", "DD-RSH-CAM single point, with a search for lower states, in our DFT code (80 atoms): 190 s on 8 vCPUs (AMD EPYC).", "DD-RSH-CAM relaxation, with a search for lower states, in our DFT code (80 atoms): 11 s on one H200.", "DD-RSH-CAM band edges of the host in our DFT code (10 atoms): 16 s on 16 vCPUs (AMD EPYC).", "DD-RSH-CAM relaxation of the host's own cell in our DFT code (10 atoms): 128 s on 8 vCPUs (Intel Xeon).", "DD-RSH-CAM band edges of the host in our DFT code (10 atoms): 110 s on 8 vCPUs (Intel Xeon).", "DD-RSH-CAM relaxation, with a search for lower states, in our DFT code, 5 runs (80 atoms): 363 to 1,451 s each on 8 vCPUs (AMD EPYC).", "HSE06 single point, with a search for lower states, in our DFT code (80 atoms): 13 s on one H200.", "DD-RSH-CAM single point, with a search for lower states, in our DFT code (80 atoms): 12 s on one H200.", "HSE06 single point of a reference in our DFT code, 2 runs (2 atoms): 5 to 10 s each on 8 vCPUs (AMD EPYC).", "r²SCAN single point, with a search for lower states, in our DFT code, 5 runs (80 atoms): 42 to 104 s each on 8 vCPUs (AMD EPYC, Intel Xeon).", "r²SCAN single point of a reference in our DFT code, 2 runs (2 atoms): 4 to 9 s each on 8 vCPUs (AMD EPYC).", "G₀W₀ of the host in our DFT code (10 atoms): 29 s on 16 vCPUs (Intel Xeon).", "G₀W₀ of a doped supercell in our DFT code, 2 runs (80 atoms): 39 to 41 s each on 16 vCPUs (AMD EPYC)."]}